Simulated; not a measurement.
{"step": "a step that breaks N9–Si221 and Si167–H294 and forms N5–H294 and Si167–Cl293, which the search gave in place of Si• + HCl → Si–Cl + H", "site": "a dangling bond on Si, backed by three N", "place": "1.0 Å into the amorphous Si₃N₄ from interface 2, the N face, (000-1), of Al₀.₂₅Ga₀.₇₅N under Si₃N₄", "stack": "Si₃N₄ on the polar faces of Al₀.₂₅Ga₀.₇₅N", "model": "The clean cell has 292 atoms and is 11.5 × 11.5 Å in the plane. It repeats 12 Å of Al₀.₂₅Ga₀.₇₅N and 11 Å of amorphous Si₃N₄, with no vacuum. In the plane the Al₀.₂₅Ga₀.₇₅N has r²SCAN's lattice constant of GaN (a = 3.184 Å). About a quarter of each plane's cations are Al, at random, but its band edges are an ordered alloy's. The film is one small network of about 3.0 g/cm³, which stands in for the glass. 10% of its atoms are H, which its band edges and permittivity leave out. Interface 1 has ten Ga–N and three Al–N bonds to the film. Interface 2 has seven N–Si bonds to the film, with three threefold N atoms left unbonded to it. Both faces' bonding was chosen by counting electrons, to fill every bond and to offset the crystal's polarisation. In r²SCAN the highest filled level, which lies mostly on N in the film, is 0.5 eV over the channel's valence edge. The cell has one twofold N atom, five fourfold N atoms and one fivefold Si atom. The cell has the bonds of a model of Si₃N₄ on the polar faces of GaN. That is one of 48 networks that were annealed by switching bonds under a model of springs, with 21 H atoms on chosen sorts of site. The learned potential PET-MAD relaxed the lowest, and r²SCAN chose among eight for a low energy, a clean gap, a small field in the channel and a usual density. The cell was aged until 47 anneals and pushes with PET-MAD proposed nothing that r²SCAN put 0.01 eV lower. r²SCAN then relaxed its atoms and its period. A real interface has many local structures, and this is only one.", "method": "Plane-wave PAW DFT in our DFT code, with waves that fade out about a cutoff of 510 eV and end at 561, the one k-point (¼, ¼, ¼) and 0.01 eV of Gaussian smearing. A model of springs sketched routes for this step, with its possible partners and the sides from which they meet. PET-MAD and another learned potential followed those, and proposed 2 routes. The meta-GGA r²SCAN took a single point at each one's top, and relaxed the ends of each, with all atoms free in a fixed lattice. It ran a climbing-image nudged elastic band of five inner images on 1 of them. The screened hybrid HSE06 then relaxed that route's ends and band again. The values in the double range-separated hybrid HISS and the long-range corrected hybrid LC-ωPBE are single points on HSE06's structures. The values in r²SCAN+rVV10 and the GGA RPBE are single points on r²SCAN's structures. The periodic images of each stage's fitted dipole are removed by this study's own model of layered dielectrics. Every functional's start, top and end were solved with a search for lower electronic states. This is one step at one site of one model, and another mechanism can be lower. The energies have no vibrations, tunnelling or temperature.", "known_errors": "Against 10 measured activation energies of H₂'s reaction with dangling bonds and of the H's loss, with zero-point terms, HSE06 was 0.35 eV off on average (16% of their size). That missed our marks, but beat predicting no change between like cases. The others' mean misses were: HISS 0.36 eV (17%), r²SCAN 0.39 eV (18%). At the Si and Ge of a channel, its barriers counted from H₂ in the gas were on average 0.33 eV too low (21%), and its energies to free an H atom 0.48 eV too high (18%). Some of the measured barriers count from H₂ dissolved in the oxide, which could move that first error by 0.1 eV (6%) either way. Those are all in Si, SiGe, SiC or SiO₂, and no other material's, passivant's or step's energy was checked. In 162 cases drawn at random, a wider search from another seed found a top over 0.1 eV lower in r²SCAN for 11, by up to 1.05 eV (65% of its barrier). In 124 cases, VASP's r²SCAN barrier on the same structures differed by 0.01 eV on average (0.9%). A site alone was relaxed once from the clean stack's structure, with no search for lower forms. ", "notes": ["The path was begun for the named step, so a more direct one between these ends can be much lower.", "In HSE06 the step between the relaxed ends differs from its name, as N9–Si221 also breaks and Cl293–H294 is parted at both ends.", "In HSE06 and r²SCAN the H that is given off ends bonded to N5, and not as a free atom.", "In r²SCAN the step between the relaxed ends differs from its name, as Cl293–H294 is parted at both ends.", "The two paths differ in whether N9–Si221 changes, so some of the functionals' spread may come from that.", "In HSE06, HISS and LC-ωPBE the end has spin or a change of bonds elsewhere in the stack. Its energy then depends on this thin cell, so no barrier or reaction energy uses it.", "In r²SCAN, r²SCAN+rVV10 and RPBE the end has an electron in the stack's own bands, or on atoms further from the site. Its energy then may depend on this thin cell, so no barrier or reaction energy uses it."], "conventions": "The reaction energy is the end's less the start's. Each is this route's own local minimum, with the reactants or the products side by side, and their lowest form can lie well under it. Atoms keep their numbers in the clean stack, but for added ones and the site's own H, which follow those, and z runs across the layers. Each near atom is given in one periodic image, so a bond may cross the cell's edge. An IAO charge is an atom's charge in our DFT code's intrinsic atomic orbitals.", "bonds_in_HSE06": {"broken": ["N9–Si221", "Si167–H294"], "formed": ["N5–H294", "Si167–Cl293"]}, "reaction_energy_between_the_separated_parts_eV": {"HSE06": 0.82, "HISS": 0.59, "LC-ωPBE": 0.58, "r²SCAN": 0.76, "r²SCAN+rVV10": 0.49, "RPBE": 1.61}, "agreement_of_the_functionals": {"spread_of_the_barrier": "0.15 eV, or 14% of HSE06's barrier"}, "paths": {"HSE06": {"distance_along_it_angstrom": [0.0, 1.0, 2.34, 3.46, 4.34, 5.62, 6.44], "uncorrected_energy_eV": [0.0, 0.84, 1.1, 0.49, -0.64, -1.02, -1.45], "lengths_angstrom": {"N5–H294": [4.06, 3.56, 2.63, 1.56, 1.03, 1.02, 1.02], "N9–Si221": [1.91, 1.91, 1.91, 1.91, 1.92, 1.9, 2.26], "Si167–Cl293": [3.11, 3.04, 3.48, 3.25, 2.82, 2.09, 2.07], "Si167–H294": [1.46, 1.67, 2.24, 2.95, 3.21, 3.27, 3.32], "Cl293–H294": [2.56, 1.61, 1.31, 1.42, 2.09, 2.69, 2.93]}}, "r²SCAN": {"distance_along_it_angstrom": [0.0, 1.01, 2.3, 3.42, 4.17, 5.04, 5.92], "uncorrected_energy_eV": [0.0, 0.88, 1.17, 0.47, -0.51, -0.6, -1.02], "lengths_angstrom": {"N5–H294": [4.07, 3.5, 2.58, 1.48, 1.03, 1.02, 1.02], "Si167–Cl293": [3.12, 3.11, 3.47, 3.24, 2.88, 2.23, 2.07], "Si167–H294": [1.46, 1.64, 2.25, 2.96, 3.19, 3.26, 3.3], "Cl293–H294": [2.57, 1.68, 1.31, 1.47, 2.06, 2.35, 2.96]}}}, "hydrogen's_vibrations_in_r²SCAN": {"moving_atoms_with_all_others_held": ["H294"], "harmonic_modes_per_cm": {"start": [812, 972, 2266], "top": ["490i", 580, 2410], "end": [912, 981, 3281]}, "zero_point_energy_to_add_eV": {"barrier": {"H": -0.066, "D": -0.046}, "reverse_barrier": {"H": -0.135, "D": -0.096}, "reaction_energy": {"H": 0.07, "D": 0.049}}}, "electrons_in_HSE06": {"gap of Al₀.₂₅Ga₀.₇₅N, eV": 3.72, "start": {"iao_charges": {"Cl293": -0.33, "H294": -0.15, "Si167": 1.26}, "hirshfeld_spins": {"N5": 0.52, "Cl293": 0.31}, "localised orbitals over the valence edge of Al₀.₂₅Ga₀.₇₅N": [{"eV": 3.26, "spin": "down", "filling": 0.0, "largest_shares": {"N5": 0.46, "Cl293": 0.29}}]}, "top": {"iao_charges": {"Cl293": -0.1, "H294": 0.17, "Si167": 1.09}, "hirshfeld_spins": {"Si167": 0.48, "N8": 0.08, "Cl293": 0.07}, "localised orbitals over the valence edge of Al₀.₂₅Ga₀.₇₅N": [{"eV": 1.74, "spin": "up", "filling": 1.0, "largest_shares": {"Si167": 0.36, "H294": 0.12, "N8": 0.09, "N248": 0.08}}, {"eV": 4.2, "spin": "down", "filling": 0.0, "largest_shares": {"Si167": 0.29, "H294": 0.13, "N8": 0.06, "Cl293": 0.06}}]}, "end": {"iao_charges": {"Cl293": -0.24, "H294": 0.32, "Si167": 1.39}, "hirshfeld_spins": {"Si221": 0.44, "N9": 0.12, "N251": 0.09}}}, "ends_in_HSE06": {"start": [{"atom": "Cl293", "bonds_angstrom": {}}, {"atom": "H294", "bonds_angstrom": {"Si167": 1.462}}, {"atom": "Si167", "bonds_angstrom": {"H294": 1.462, "N259": 1.76, "N8": 1.769, "N248": 1.813}, "bond_angles_degrees": [100.4, 104.1, 107.5, 109.1, 116.1, 119.9]}], "end": [{"atom": "Cl293", "bonds_angstrom": {"Si167": 2.071}}, {"atom": "H294", "bonds_angstrom": {"N5": 1.022}}, {"atom": "Si167", "bonds_angstrom": {"N259": 1.726, "N8": 1.744, "N248": 1.763, "Cl293": 2.071}, "bond_angles_degrees": [97.6, 103.6, 107.5, 113.2, 113.3, 118.9]}]}, "near_atoms_in_HSE06_angstrom": {"start": {"H294": [1.74, 0.08, -0.25], "Cl293": [-0.74, 0.48, 0.26], "Si167": [1.79, -1.32, 0.18], "H163": [0.96, 1.86, 1.17], "N259": [0.52, -2.44, -0.32], "N5": [-1.27, -0.49, 2.41], "Al23": [0.47, 0.04, 2.62], "N8": [1.76, -1.23, 1.94], "Si227": [0.23, 0.2, -2.92], "N288": [-1.51, -0.24, -2.55], "N11": [0.97, 1.82, 2.19], "N273": [1.39, -1.17, -2.56], "N271": [0.85, 1.86, -2.48], "Si195": [0.87, -2.71, -1.98], "N254": [-3.27, -1.25, -0.42], "H164": [-2.11, 2.59, 1.07], "Ga21": [-2.6, 0.83, 2.62], "N248": [3.36, -1.83, -0.57], "Ga18": [-1.78, -2.28, 2.69], "Ga20": [1.36, -3.06, 2.59], "H174": [3.92, 1.29, 1.11], "Si189": [3.09, -2.05, -2.31], "N252": [3.45, 0.78, -2.49], "Ga26": [3.51, -0.69, 2.63], "Si221": [5.78, -4.82, -0.22], "N9": [5.87, -5.07, 1.67]}, "top, those over 0.1 Å from the start": {"H294": [0.0, 0.0, 0.0], "Cl293": [-0.59, 1.15, -0.17], "N5": [-1.2, -0.5, 2.28], "Al23": [0.47, -0.02, 2.72], "Ga21": [-2.53, 0.76, 2.59]}, "end, those over 0.1 Å from the start": {"H294": [-1.3, -0.5, 1.05], "Cl293": [1.16, 0.44, -0.24], "Si167": [1.77, -1.47, 0.25], "H163": [0.93, 1.92, 1.24], "N5": [-1.26, -0.47, 2.07], "N288": [-1.44, -0.19, -2.47], "N11": [0.88, 1.82, 2.25], "N271": [0.88, 1.92, -2.59], "Si221": [5.97, -4.93, -0.25], "N9": [5.75, -5.04, 1.99]}}, "run_times": ["r²SCAN relaxation in our DFT code (292 atoms): 58 s on 16 vCPUs (AMD EPYC).", "r²SCAN single point with a search for lower states in our DFT code, 6 runs (291 to 293 atoms): 137 to 810 s each on 16 vCPUs (AMD EPYC, Intel Xeon).", "sketches of the reaction's routes from a model of springs: 3 s on 2 vCPUs (AMD EPYC).", "searches for saddles and their ends with a learned potential, and not DFT (293 atoms): 54 s on one shared H100.", "r²SCAN single point in our DFT code, 2 runs (293 atoms): 105 to 269 s each on 16 vCPUs (AMD EPYC, Intel Xeon).", "r²SCAN relaxation of a reaction's end in our DFT code, 6 runs (291 to 293 atoms): 209 to 650 s each on 16 vCPUs (AMD EPYC, AMD EPYC 9755, AMD EPYC 9R45, Intel Xeon).", "search of the reaction's routes with the learned potential PET-MAD (293 atoms): 1,507 s on 16 vCPUs (AMD EPYC).", "r²SCAN elastic band in our DFT code (293 atoms): 3,750 s on 32 vCPUs (AMD EPYC 9755).", "HSE06 relaxation in our DFT code (292 atoms): 342 s on 16 vCPUs (AMD EPYC).", "HSE06 single point with a search for lower states in our DFT code, 2 runs (291 to 292 atoms): 33 to 37 s each on one H200.", "HSE06 relaxation of a reaction's end in our DFT code, 2 runs (293 atoms): 706 to 2,199 s each on 32 vCPUs (AMD EPYC 9755, Intel Xeon).", "HSE06 elastic band in our DFT code (293 atoms): 450 s on one H100.", "HSE06 single point with a search for lower states in our DFT code, 4 runs (292 to 293 atoms): 37 to 52 s each on one H100.", "HSE06 relaxation of a reaction's end in our DFT code (291 atoms): 22 s on one H200.", "HSE06 relaxation of a reaction's end in our DFT code (292 atoms): 17 s on one H100.", "HISS single point with a search for lower states in our DFT code, 4 runs (292 to 293 atoms): 51 to 63 s each on one H100.", "HISS single point with a search for lower states in our DFT code, 2 runs (291 to 292 atoms): 59 to 72 s each on one H200.", "RPBE single point with a search for lower states in our DFT code, 6 runs (291 to 293 atoms): 109 to 269 s each on 16 vCPUs (AMD EPYC, Intel Xeon).", "r²SCAN+rVV10 single point with a search for lower states in our DFT code, 6 runs (291 to 293 atoms): 242 to 1,304 s each on 16 vCPUs (Intel Xeon).", "LC-ωPBE single point with a search for lower states in our DFT code, 4 runs (292 to 293 atoms): 75 to 112 s each on one H100.", "LC-ωPBE single point with a search for lower states in our DFT code, 2 runs (291 to 292 atoms): 70 to 80 s each on one H200.", "r²SCAN displacements of hydrogen in our DFT code, 3 runs (293 atoms): 480 to 988 s each on 16 vCPUs (Intel Xeon)."]}